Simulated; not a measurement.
{"formula": "Ag2MgSiS4", "space_group": "I-4", "property": "second-order optical susceptibility", "method": {"name": "r²SCAN perturbation theory to third order, for the electrons at low frequency with the ions held", "program": "The DFT code, with our own scripts for the figures over directions", "known_error": "In our tests on 17 crystals with gaps over 1.5 eV in r²SCAN, a main entry was typically 15% from the one measured with infrared light and at worst 3 times it, in NaNO₂, and small entries were far rougher."}, "notes": ["The response has local fields but no excitons, and keeps r²SCAN's own gap, which is about 2.3 eV on its k-mesh, though a mesh can miss the band edges.", "d is half of χ⁽²⁾, in Voigt's notation with x, y and z along a, b and c. Symmetry, and Kleinman's at low frequency, gives the entries that aren't listed, and all change sign in the inverted crystal.", "A powder's d is Kurtz and Perry's root mean square over orientations, which ignores phase matching. The largest d is a size, without its sign.", "Miller's ratio is the powder's d over the cube of the mean linear susceptibility.", "The remaining notes are on the crystal's structure and ground state.", "r²SCAN puts Cu's and Ag's filled d levels too high, so such a compound's gap is typically 0.6 to 1.1 eV too narrow, and can close."], "caution": "Some of these results are doubtful; see the notes after them.", "values": {"powder_d_pm_per_V": 3.83, "largest_d_with_pump_and_harmonic_polarised_alike_pm_per_V": 5.23, "light_polarised_for_that_d": "at θ = 55° from z and φ = −30° from x", "d_pm_per_V": {"d14": 3.92, "d31": -2.27}, "refractive_indices_for_light_polarised": {"across c": 2.316, "along c": 2.239}, "miller_ratio_pm_per_V": 0.05}, "structure": {"cell": {"a": 5.713, "c": 10.619}, "sites": [["Ag", "2a", 0, 0, 0], ["Ag", "2c", 0, 0.5, 0.25], ["Mg", "2b", 0, 0, 0.5], ["Si", "2d", 0, 0.5, 0.75], ["S", "8g", 0.2089, 0.276, 0.6348]], "relaxed_in": "r²SCAN", "starting_structure": "a calculated one from the Alexandria database"}, "ground_state": {"method": "r²SCAN", "program": "dft", "energy_above_hull_meV_per_atom": 6, "magnetic_order": "none"}, "notes_on_the_results": {"notes": ["The k-points, the basis and the real-space grids leave an error of up to about 8% of the largest entry of χ⁽²⁾. That is the program's own bound, whose part from the k-points was 2 to 25 times the true error in our tests."]}, "run_times": {"this_property": ["r²SCAN DFPT Raman tensors and χ⁽²⁾ with their ground state (8 atoms, 4×4×4 k-mesh, 6×6×6 k-mesh for the field's response in a reduced basis): 4.7 min on 16 vCPUs (AMD EPYC)."]}}